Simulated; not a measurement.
{"formula": "Mn(SO4)2·2H2O", "space_group": "P-1", "property": "relaxed structure and formation energy", "method": {"name": "r²SCAN+U+rVV10 (U = 1.7 eV on Mn)", "program": "dft", "known_error": "On molecular and organic crystals with hydrogen in our tests, none with a Hubbard U, it put 14 formation energies 0.1 eV per atom below their measured enthalpies, and made volumes 5% too small, on average. Its competing phases and elements may have used any of our builds. Put on one zero, their energies agreed within 0.13 meV per atom in nine of ten, but about one magnetic run in fifty ended in another state."}, "notes": ["A learned potential took the relaxation's first steps, and DFT finished it. No distortion of lower symmetry was looked for, except any that an order of spins or orbitals brings, so the crystal may be unstable against one.", "The hull is built from a list of measured and predicted phases of these elements, in the same method. Most of those were relaxed by a learned potential and then loosely by DFT, which in a few left the potential's cell as it was.", "The energies of the metals with a U, and of O₂, F₂ and Cl₂, each have a shift that is fitted to measured formation enthalpies.", "The formation energy leaves out zero-point energy, which matters with so much hydrogen.", "A label such as H1 counts that element's sites, in the structure's order.", "The formation energy is relative to Mn's fitted energy, H₂ molecules, orthorhombic S₈ and O₂'s fitted energy.", "In our tests on oxides, the gap in r²SCAN with a U missed measured ones by 0.5 eV on average, and was about as often too wide as too narrow.", "r²SCAN+U+rVV10 can choose the wrong magnetic order, or give one to a crystal that really has none."], "caution": "Some of these results are doubtful; see the notes after them.", "structure": {"cell": {"a": 5.369, "b": 7.218, "c": 9.688, "alpha": 68.57, "beta": 83.7, "gamma": 71.63}, "sites": [["Mn", "2i", 0.0171, 0.488, 0.2526], ["H", "2i", 0.2465, 0.1697, 0.9153], ["H", "2i", 0.2898, 0.1811, 0.7451], ["H", "2i", 0.2805, 0.1008, 0.3641], ["H", "2i", 0.4231, 0.2249, 0.2249], ["S", "2i", 0.1295, 0.7441, 0.4172], ["S", "2i", 0.1496, 0.7396, 0.9242], ["O", "2i", 0.1075, 0.1127, 0.0808], ["O", "2i", 0.1385, 0.1234, 0.609], ["O", "2i", 0.1566, 0.5665, 0.5668], ["O", "2i", 0.1835, 0.6495, 0.8022], ["O", "2i", 0.1823, 0.5507, 0.0669], ["O", "2i", 0.2117, 0.6291, 0.3076], ["O", "2i", 0.2714, 0.2602, 0.8118], ["O", "2i", 0.3253, 0.8456, 0.4102], ["O", "2i", 0.3081, 0.2396, 0.3108], ["O", "2i", 0.3694, 0.8212, 0.909]], "relaxed_in": "r²SCAN+U+rVV10 (U = 1.7 eV on Mn)", "before_relaxation": {"source": "a calculated one from the Alexandria database", "space_group": "P-1", "cell": {"a": 6.03, "b": 7.493, "c": 9.983, "alpha": 69.05, "beta": 77.89, "gamma": 71.75}, "sites": [["Mn", "2i", 0.023, 0.4778, 0.2515], ["H", "2i", 0.2025, 0.1957, 0.8964], ["H", "2i", 0.2343, 0.2041, 0.7259], ["H", "2i", 0.2521, 0.1037, 0.3306], ["H", "2i", 0.419, 0.2341, 0.215], ["S", "2i", 0.1126, 0.7412, 0.4083], ["S", "2i", 0.1466, 0.7305, 0.9229], ["O", "2i", 0.0836, 0.1346, 0.0597], ["O", "2i", 0.1328, 0.1489, 0.6051], ["O", "2i", 0.1433, 0.5848, 0.5569], ["O", "2i", 0.1691, 0.6529, 0.7975], ["O", "2i", 0.1807, 0.5452, 0.0571], ["O", "2i", 0.2012, 0.62, 0.303], ["O", "2i", 0.2336, 0.2793, 0.7922], ["O", "2i", 0.2757, 0.8606, 0.3822], ["O", "2i", 0.2826, 0.2384, 0.2938], ["O", "2i", 0.3456, 0.815, 0.8941]]}}, "values": {"formation_energy_eV_per_atom": -1.376, "energy_above_hull_meV_per_atom": 16, "band_gap_eV": 1.92, "gap_is_direct": true, "least_direct_gap_eV": 1.92, "density_g_per_cm3": 2.83, "volume_Å3_per_atom": 9.75, "magnetic_order": "ferromagnetic", "kind_of_order_is_decided_in_this_method": false, "net_moment_μB_per_formula_unit": 3.0, "dimensions_of_bonding": 1, "is_polar": false, "nearest_neighbours_Å": {"H–O": 0.99, "S–O": 1.44, "Mn–O": 1.86}, "neighbours": {"Mn": "6 O at 1.86 to 1.92 Å [MnO₆ octahedron, angles 85 to 97°]", "H1, H3 and H4": "1 O at 1.00 Å, facing 1 O at 1.66 to 1.67 Å (O–H···O 156 to 175°)", "H2": "1 O at 0.99 Å, facing 1 O at 1.85 Å (O–H···O 149°)", "S1 and S2": "4 O at 1.44 to 1.53 Å", "O1, O2, O8 and O10": "1 S at 1.44 to 1.45 Å", "O3, O4, O5 and O6": "1 S at 1.51 to 1.53 Å and 1 Mn at 1.86 to 1.90 Å (S–O–Mn 127 to 138°)", "O7 and O9": "2 H at 0.99 to 1.00 Å (106 to 109° apart) and 1 Mn at 1.91 to 1.92 Å"}, "lowest_mixture_of_other_formulas": [{"formula": "(H3O)HSO4", "space_group": "P2_1/c", "share_of_atoms": 0.49, "formation_energy_eV_per_atom": -1.24, "structure_is_from": "the Materials Project"}, {"formula": "Mn(SO4)(OH)", "space_group": "C2/c", "share_of_atoms": 0.314, "formation_energy_eV_per_atom": -1.622, "structure_is_from": "our own calculations"}, {"formula": "Mn2(SO4)3", "space_group": "P2_1/c", "share_of_atoms": 0.167, "formation_energy_eV_per_atom": -1.65, "structure_is_from": "the Materials Project"}, {"formula": "O2", "share_of_atoms": 0.029}], "energy_above_that_mixture_meV_per_atom": 16}, "notes_on_the_results": {"notes": ["Another state ties with parallel spins, which are shown by convention.", "Through its 6 O, Mn shares corners with 4 S. Through its 4 O, each S shares corners with 2 Mn.", "The strongest bonds, judged by their lengths, form chains, and the shortest contact between those is H–O at 1.67 Å. Between atoms other than H it is O–O at 2.62 Å.", "Another structure of this formula, one from the Materials Project in space group P2_1/c, is level with the crystal, and has nearly the same volume.", "The magnetic order is undecided, since the lowest states are too close to rank with confidence.", "Occupations of the d shells' natural orbitals, out of 1 for each spin, with U = 1.7 eV on Mn: Mn, majority 0.99 × 3, 0.50, 0.46 and minority 0.31, 0.30, 0.14, 0.12, 0.09.", "The band gap is direct, at the zone-boundary point k = (0, 0.5, 0). Both edges of the gap belong to the majority spin. The conduction bands are as low at the zone-boundary point k = (0.5, 0.5, 0), to within 0.01 eV. Here k is in the reciprocal axes of the conventional cell."]}, "run_times": {"relaxation_and_ground_state": ["The learned potential PET-OMat, first guess at the structure, which DFT may not use (34 atoms): 26 s on 4 vCPUs (AMD EPYC).", "r²SCAN+U+rVV10 single point, 32 runs: from 6 s (34 atoms, 24 k-points, spin-polarised, light settings) to 60 s (34 atoms, 60 k-points, spin-polarised, light settings) on 16 vCPUs, summing to 9.2 min.", "r²SCAN+U+rVV10 relaxation, 7 runs (spin-polarised): from 17 s (68 atoms, 24 k-points, 2 steps) to 85 s (68 atoms, 80 k-points, 2 steps) on 16 vCPUs, summing to 4.8 min.", "r²SCAN+U+rVV10 single point with band energies, 3 runs (34 atoms, 160 k-points, spin-polarised): from 50 s (bands at 15 k-points) to 67 s (bands at 130 k-points) on 16 vCPUs, summing to 2.8 min.", "Together these used 4.5 vCPU-hours."]}}